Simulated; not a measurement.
{"formula": "SrLaAgZn", "space_group": "P4mm", "property": "optical response and colour of a metal", "method": {"name": "r²SCAN", "program": "dft", "known_error": "In our tests on 21 metals, its reflectance near 633 nm missed the measured one by 4 percentage points in the median, but by 19 to 28 in copper, TiN and AuAl₂, and in an earlier test by 38 in VN."}, "notes": ["The spectrum is that of independent particles, without local fields or spin–orbit coupling. The free electrons' damping isn't calculated, but taken as 0.1 eV. The transitions between bands are smeared by 0.1 eV, and their lifetimes, which would smooth peaks and dips, are left out.", "A reflectance is a flat surface's at normal incidence, and the colour is that of its mirror reflection in daylight. They and ε are means over polarisations. The film is free-standing and has that mean ε, and the sunlight is AM1.5G. The sphere is far smaller than the wavelength, and a value for a range is a mean over photon energy.", "r²SCAN puts the filled d bands of Ag too high, so any transitions from them begin too low, in a true metal by some tenths of an eV. r²SCAN misplaces the f levels of La, so the transitions from or to them are unreliable.", "The lowest plasmon is taken as the first energy at which ε₁ rises through zero with an ε₂ under 2, or under 5 if that zero is sharp. The strongest peak of energy loss can lie far higher. Over 8 eV ε₁ often grazes zero, so the plasmon can be many eV wide, and another zero could have counted. Its energy hasn't been tested against measurement."], "structure": {"cell": {"a": 3.843, "c": 7.688}, "sites": [["Sr", "1a", 0, 0, 0], ["La", "1a", 0, 0, 0.4911], ["Ag", "1b", 0.5, 0.5, 0.7233], ["Zn", "1b", 0.5, 0.5, 0.273]], "relaxed_in": "r²SCAN", "starting_structure": "a calculated one from the Alexandria database"}, "values": {"unscreened_plasma_energy_of_free_electrons_eV": 3.36, "least_unscreened_plasma_energy_over_polarisations_eV": 2.03, "polarisation_of_plasmon_and_onset": "across c", "lowest_plasmon_eV": 10.78, "interband_onset_eV": null, "reflectance_percent": {"450 nm": 47, "550 nm": 57, "633 nm": 63, "650 nm": 63}, "permittivity_at_633_nm": {"ε1": -8.1, "ε2": 12}, "interband_ε2": {"0.5 eV": 86, "0.75 eV": 49, "1 eV": 35, "1.25 eV": 26, "1.5 eV": 19, "2 eV": 11, "3 eV": 6.5, "5 eV": 4.2}, "plasmonic_quality_−ε1/ε2_at_633_nm": 0.69, "colour_CIELAB": {"L*": 81, "a*": 0, "b*": 10, "C*": 10}, "sunlight_absorbed_by_an_opaque_piece_percent": 38, "daylight_through_a_10_nm_film_percent": 39, "width_of_hyperbolic_range_eV": 0.0, "absorption_of_a_small_sphere_in_water_um2_per_um3": {"400 to 700 nm": 31, "700 to 1350 nm": 5.8}, "mean_interband_ε2_from_800_to_2500_nm": 40}, "ground_state": {"method": "r²SCAN", "program": "dft", "energy_above_hull_meV_per_atom": 51, "magnetic_order": "none"}, "notes_on_the_results": {"notes": ["The free electrons' plasma energy is 3.36 eV (3.9 across c and 2.0 along c). The plasmon is given for light polarised across c, where the crystal conducts best. With the transitions between bands, the lowest plasmon lies at 10.78 eV, where that polarisation's ε₁ rises through zero and ε₂, with the free electrons' part, is 0.47.", "Up to 8 eV, the mean ε₂ of the transitions between bands has local peaks of 86 at 0.5 eV and 6.8 at 3.9 eV. For light polarised across c, the ε₂ of the transitions between bands is already over 1 at 0.3 eV, the lowest energy that is looked at, so no onset is given. A clear window, in which it stays under 1 just above the plasmon, is looked for only where the plasmon lies under 5 eV.", "At 633 nm, depending on the polarisation, it reflects 65% across c and 59% along c, a contrast of 6 points.", "The absorption of a small sphere of it in water has no strong, clear peak between 0.5 and 5 eV, but rises to 102 μm² per μm³ by 5 eV. The sphere's plasmon needs ε₁ near −3.5 and a small ε₂.", "From 3.31 eV to 4.01 eV, ε₁ is negative for one polarisation and positive for another, and that is the widest of several such stretches. But to count as hyperbolic it has to be larger in size than ε₂ in both, and no such range is 0.05 eV wide. Within that stretch it comes nearest at 3.49 eV, where ε is −1.2 + 5.2i across c and 1.2 + 5.2i along c."]}, "run_times": {"this_property": ["r²SCAN single point with independent-particle optics (4 atoms, 512 k-points, 77 bands, k·p interpolation between the k-points): 55 s on 4 vCPUs (AMD EPYC)."]}}